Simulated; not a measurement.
{"formula": "Bi2O2S", "space_group": "I4/mmm", "property": "orbital make-up of the electronic states", "method": {"name": "r²SCAN, with Löwdin's projections of the states", "program": "our DFT code", "known_error": "In our tests on 61 crystals, our DFT code and VASP agreed within 0.05 eV on a centre and 1 point on a share nine times in ten, but another choice of orbitals often changes a share by 10 to 60% of itself, and typically moves a centre by 0.1 eV, or by 0.3 for an early metal's d and 0.7 for a metal's p."}, "notes": ["Our DFT code projects the states on free atoms' orbitals, made orthogonal by Löwdin's method, and our own script averages over energy, so counts and shares are approximate.", "A shell's centre is the mean energy of the middle 80% of its filled states, over all its element's atoms, and its marks are the means around their 10% and 90% points. Its count includes its share of the bonds, so a formally empty shell has one too.", "What a shell has below the lowest energy that is counted, as in the 2s bands of N, O and F, is left out, so its count can be short.", "Energies are from the valence-band top, and states are counted down to −12 eV, or −17 for Bi 6s. A shell may have gaps between its marks, so its centre is a mean and needn't be a level. Weight in a distant band can pull a mark far out, and the centre too.", "The shares of the highest filled and the lowest empty state are means over any states that are degenerate with them. Those within 0.3 eV can differ, since a flatter band nearby can outweigh that state.", "The rest of the states lies in shells that aren't named, such as most elements' outer s, or in no orbital, as between the atoms.", "These states are calculated without spin–orbit coupling, which would split Bi 6p.", "The remaining notes are on the crystal's structure and ground state.", "Without spin–orbit coupling, the gap in r²SCAN of a compound of Pb, Bi or Po can be far wider than the real one, as it is in PbTe and Bi₂Te₃.", "With spin–orbit coupling a gap in r²SCAN is usually too narrow, so it needn't be nearer the real one than the gap without."], "structure": {"cell": {"a": 3.839, "c": 12.029}, "sites": [["Bi", "4e", 0, 0, 0.356], ["O", "4d", 0, 0.5, 0.25], ["S", "2a", 0, 0, 0]], "relaxed_in": "r²SCAN", "starting_structure": "a calculated one from the Alexandria database"}, "values": {"filled_shells": {"Bi 6s": {"electrons_per_atom": 1.8, "centre_eV": -9.11, "lower_mark_eV": -11.3, "upper_mark_eV": -1.8}, "Bi 6p": {"electrons_per_atom": 1.5, "centre_eV": -4.08, "lower_mark_eV": -7.1, "upper_mark_eV": -1.6}, "O 2p": {"electrons_per_atom": 4.9, "centre_eV": -3.63, "lower_mark_eV": -6.9, "upper_mark_eV": -1.5}, "S 3p": {"electrons_per_atom": 4.9, "centre_eV": -1.04, "lower_mark_eV": -3.5, "upper_mark_eV": -0.2}}, "shares_within_0.3_eV_of_the_valence_band_top_percent": {"S 3p": 71, "O 2p": 15, "Bi 6s": 10, "Bi 6p": 2, "the rest": 2}, "shares_within_0.3_eV_of_the_conduction_band_bottom_percent": {"Bi 6p": 70, "O 2p": 3, "S 3p": 3, "Bi 6s": 2, "the rest": 22}, "shares_of_the_highest_filled_state_percent": {"S 3p": 75, "O 2p": 14, "Bi 6s": 10, "the rest": 1}, "shares_of_the_lowest_empty_state_percent": {"Bi 6p": 74, "Bi 6s": 2, "the rest": 24}}, "ground_state": {"method": "r²SCAN", "program": "our DFT code", "energy_above_hull_meV_per_atom": 0, "magnetic_order": "none"}, "run_times": {"this_property": ["Our DFT code, r²SCAN single point with density of states (5 atoms, 7×7×7 k-mesh, 15×15×15 k-mesh for the density of states): 17 s on 4 vCPUs (AMD EPYC)."]}}